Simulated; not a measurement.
{"formula": "C12H12Cl2N2O3", "space_group": "P-1", "property": "relaxed structure and formation energy", "method": {"name": "r²SCAN+rVV10", "program": "dft", "known_error": "On molecular and organic crystals with hydrogen in our tests, none with a Hubbard U, it put 14 formation energies 0.1 eV per atom below their measured enthalpies, and made volumes 5% too small, on average. Its competing phases and elements may have used any of our builds. Put on one zero, their energies agreed within 0.13 meV per atom in nine of ten, but about one magnetic run in fifty ended in another state."}, "notes": ["The hull is built from a list of measured and predicted phases of these elements, in the same method. Most of those were relaxed by a learned potential and then loosely by DFT, which in a few left the potential's cell as it was.", "The formation energy leaves out zero-point energy, which matters with so much hydrogen, and in our tests those of compounds rich in N–H bonds lay 0.06 to 0.19 eV per atom below their measured enthalpies.", "The cohesive energy is relative to free atoms, and not to free molecules.", "An organic compound can lie far above the hull and still keep, since its bonds change only over high barriers.", "The groups are judged by their atoms' distances, and leave out bonds to metals.", "A label such as C1 counts that element's sites, in the structure's order.", "The formation energy is relative to graphite, H₂ molecules, O₂ molecules, N₂ molecules and Cl₂ molecules.", "Our list of phases has no other structure of this formula, so none was compared.", "In a crystal of molecules, the gap in r²SCAN+rVV10 was typically 35 to 45% narrower than by G₀W₀ in our tests."], "structure": {"cell": {"a": 4.334, "b": 8.853, "c": 16.703, "alpha": 96.6, "beta": 92.01, "gamma": 99.61}, "sites": [["C", "2i", 0.0019, -0.0004, 0.1567], ["C", "2i", 0.0958, 0.2112, 0.5436], ["C", "2i", 0.1084, -0.0065, 0.2355], ["C", "2i", 0.1316, 0.5968, 0.1112], ["C", "2i", 0.1489, 0.1133, 0.1129], ["C", "2i", 0.1634, 0.5234, 0.2523], ["C", "2i", 0.2904, 0.5269, 0.3355], ["C", "2i", 0.3086, 0.6215, 0.1936], ["C", "2i", 0.3449, 0.353, 0.5587], ["C", "2i", 0.3607, 0.1018, 0.2699], ["C", "2i", 0.401, 0.2207, 0.1474], ["C", "2i", 0.4899, 0.7839, 0.7735], ["H", "2i", -0.0055, 0.2031, 0.4822], ["H", "2i", -0.0056, 0.9059, 0.27], ["H", "2i", 0.0891, 0.7844, 0.414], ["H", "2i", 0.0935, 0.3643, 0.8832], ["H", "2i", 0.0643, 0.1195, 0.0517], ["H", "2i", 0.0894, 0.4761, 0.0856], ["H", "2i", 0.1982, 0.084, 0.8691], ["H", "2i", 0.1507, 0.6831, 0.6796], ["H", "2i", 0.1943, 0.1072, 0.5494], ["H", "2i", 0.2527, 0.4583, 0.5519], ["H", "2i", 0.4812, 0.6904, 0.8857], ["H", "2i", 0.4628, 0.6528, 0.4814], ["O", "2i", 0.1771, 0.4337, 0.3804], ["O", "2i", 0.4484, 0.2866, 0.7924], ["O", "2i", 0.4676, 0.3617, 0.6416], ["N", "2i", 0.0862, 0.5758, 0.7781], ["N", "2i", 0.2346, 0.6777, 0.7374], ["Cl", "2i", 0.3444, 0.7045, 0.0408], ["Cl", "2i", 0.4965, 0.0938, 0.3681]], "relaxed_in": "r²SCAN+rVV10", "before_relaxation": {"source": "a measured one from the Crystallography Open Database", "space_group": "P-1", "cell": {"a": 4.466, "b": 9.248, "c": 17.078, "alpha": 95, "beta": 94.34, "gamma": 102.05}, "sites": [["C", "2i", 0.0076, 0.0074, 0.1558], ["C", "2i", 0.1046, 0.2076, 0.5475], ["C", "2i", 0.1126, 0.0031, 0.232], ["C", "2i", 0.1367, 0.5955, 0.113], ["C", "2i", 0.1574, 0.1169, 0.1123], ["C", "2i", 0.1717, 0.5195, 0.2511], ["C", "2i", 0.2963, 0.5269, 0.3344], ["C", "2i", 0.3143, 0.6161, 0.194], ["C", "2i", 0.3401, 0.3485, 0.561], ["C", "2i", 0.3653, 0.1076, 0.2666], ["C", "2i", 0.4094, 0.2208, 0.1462], ["C", "2i", 0.4839, 0.7823, 0.7756], ["H", "2i", 0.0115, 0.1949, 0.4941], ["H", "2i", 0.0141, 0.9297, 0.2609], ["H", "2i", 0.0503, 0.7893, 0.4167], ["H", "2i", 0.0578, 0.3751, 0.8822], ["H", "2i", 0.0858, 0.1194, 0.06], ["H", "2i", 0.0923, 0.491, 0.093], ["H", "2i", 0.1641, 0.0624, 0.8674], ["H", "2i", 0.1685, 0.6785, 0.6899], ["H", "2i", 0.2, 0.1258, 0.5564], ["H", "2i", 0.2475, 0.4321, 0.5514], ["H", "2i", 0.4912, 0.7068, 0.8831], ["H", "2i", 0.4999, 0.6538, 0.4742], ["O", "2i", 0.1868, 0.4374, 0.3784], ["O", "2i", 0.4418, 0.2969, 0.7918], ["O", "2i", 0.4681, 0.3621, 0.6429], ["N", "2i", 0.0752, 0.5785, 0.7795], ["N", "2i", 0.2262, 0.6773, 0.739], ["Cl", "2i", 0.341, 0.7006, 0.0449], ["Cl", "2i", 0.4993, 0.1023, 0.3642]]}}, "values": {"formation_energy_eV_per_atom": -0.222, "energy_above_hull_meV_per_atom": 325, "cohesive_energy_eV_per_atom": 4.78, "band_gap_eV": 2.3, "gap_is_direct": false, "least_direct_gap_eV": 2.39, "density_g_per_cm3": 1.61, "volume_Å3_per_atom": 10.11, "magnetic_order": "none", "covalent_groups_of_non_metals_per_formula_unit": {"C12H12Cl2N2O3": 1}, "dimensions_of_bonding": 0, "is_polar": false, "nearest_neighbours_Å": {"H–N": 1.03, "C–H": 1.08, "C–O": 1.22, "N–N": 1.29, "C–N": 1.32, "C–C": 1.38, "C–Cl": 1.74}, "neighbours": {"C1, C3, C5 and C11": "1 H at 1.08 Å and 2 C at 1.38 to 1.40 Å (C–C–C 119 to 120°)", "C2": "3 H at 1.09 Å and 1 C at 1.50 Å", "C4": "2 H at 1.09 Å (109° apart), 1 C at 1.53 Å and 1 Cl at 1.78 Å (C–C–Cl 111°)", "C6 and C12": "1 N at 1.32 to 1.40 Å and 2 C at 1.40 to 1.47 Å", "C7": "2 O at 1.23 and 1.33 Å (123° apart) and 1 C at 1.47 Å", "C8": "1 O at 1.22 Å and 2 C at 1.47 and 1.53 Å", "C9": "2 H at 1.09 Å (108° apart), 1 O at 1.46 Å and 1 C at 1.50 Å (O–C–C 107°)", "C10": "2 C at 1.39 and 1.40 Å (121° apart) and 1 Cl at 1.74 Å", "H1, H2, H3, H4, H5, H6, H7, H9, H10, H11 and H12": "1 C at 1.08 to 1.09 Å", "H8": "1 N at 1.03 Å, facing 1 O at 1.81 Å (N–H···O 131°)", "O1 and O2": "1 C at 1.22 to 1.23 Å", "O3": "2 C at 1.33 and 1.46 Å (116° apart)", "N1": "1 N at 1.29 Å and 1 C at 1.32 Å (N–N–C 122°)", "N2": "1 H at 1.03 Å, 1 N at 1.29 Å and 1 C at 1.40 Å (N–N–C 120°)", "Cl1 and Cl2": "1 C at 1.74 to 1.78 Å"}, "lowest_mixture_of_other_formulas": [{"formula": "NH4Cl", "space_group": "P-43m", "share_of_atoms": 0.387, "formation_energy_eV_per_atom": -0.706, "structure_is_from": "the Materials Project"}, {"formula": "C", "share_of_atoms": 0.371}, {"formula": "H2O", "space_group": "R-3", "share_of_atoms": 0.194, "formation_energy_eV_per_atom": -1.067, "structure_is_from": "the Materials Project"}, {"formula": "CO2", "space_group": "Pa-3", "share_of_atoms": 0.048, "formation_energy_eV_per_atom": -1.384, "structure_is_from": "the Materials Project"}], "energy_above_that_mixture_meV_per_atom": 325}, "measured": ["Measured at an unlisted temperature: a = 4.466 Å, b = 9.248 Å, c = 17.078 Å, α = 95.00°, β = 94.34° and γ = 102.05° (Alpaslan et al., Acta Crystallographica E, 2005; COD 2207210). The relaxed volume is 8.4% smaller. In the measured cell, the relaxed fractional coordinates put every atom but H within 0.11 Å of its measured place, and every H within 0.29 Å. A measured place of H is often rough, above all where it was found with X-rays, which hardly see H and put it too near the atom that it is bonded to."], "notes_on_the_results": {"notes": ["DFT reaches this structure both by itself and after a learned potential has taken the relaxation's first steps. No distortion of lower symmetry was looked for, except any that an order of spins or orbitals brings, so the crystal may be unstable against one.", "Its volume ends 8% smaller than in the measured structure from which it began. The calculation leaves out thermal and zero-point expansion.", "The strongest bonds, judged by their lengths, form separate C₁₂H₁₂O₃N₂Cl₂ groups, and the shortest contact between those is H–H at 2.28 Å. Between atoms other than H it is C–O at 3.14 Å.", "No moments survive from a start with parallel spins.", "The band gap is indirect, from the zone-boundary point k = (0.5, −0.5, 0) to the zone-boundary point k = (0, 0.5, −0.5). The least direct gap lies at the zone-boundary point k = (0.5, −0.5, 0). Here k is in the reciprocal axes of the conventional cell."]}, "run_times": {"relaxation_and_ground_state": ["The learned potential PET-MAD, first guess at the structure, which DFT may not use (62 atoms): 42 s on 4 vCPUs (AMD EPYC).", "r²SCAN+rVV10 single point, 2 runs (62 atoms, 18 k-points, spin-polarised): 19 to 25 s each on 16 vCPUs.", "r²SCAN+rVV10 relaxation, 5 runs (62 atoms): from 19 s (16 k-points, 2 steps) to 63 s (18 k-points, 15 steps) on 16 vCPUs (Intel Xeon), summing to 3.2 min.", "r²SCAN+rVV10 single point with band energies, 3 runs (62 atoms, 16 k-points): from 15 s (bands at 46 k-points) to 45 s (bands at 71 k-points) on 16 vCPUs, summing to 83 s.", "Together these used 88 vCPU-minutes."]}}